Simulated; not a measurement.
{"material": "amorphous In₇₅Zn₁₉Sn₆ oxide", "nominal_atomic_percent": {"In": 30.8, "O": 58.93, "Sn": 2.46, "Zn": 7.8}, "how_its_cells_were_made": "The learned potential PET-MAD-S 1.6 cooled 6 melts of about 97 atoms (starting temperature 3200 to 3600 K) at 75 to 650 K/ps, with its pressure corrected to DFT's, to 45% of their starting temperature, and then to 300 K in a few ps. VASP, in r²SCAN+rVV10 without spin, then relaxed each glass's atoms and volume at 0 K. Springs kept the hot anions from pairing. So fast a quench leaves more disorder than a real glass has, and the composition may really crystallise or unmix.", "cell": "Number 3 of 6. One cell's values scatter about the glass's.", "atoms_in_the_cell": {"In": 30, "O": 57, "Sn": 2, "Zn": 8}, "structure": {"method": "A learned potential's quench, last relaxed in r²SCAN+rVV10 by our DFT code.", "cubic_cell_side_angstrom": 10.888, "positions_angstrom": {"In": [[1.89, 5.17, 8.15], [1.87, 7.63, 6.29], [10.11, 10.76, 9.45], [8.88, 5.46, 2.92], [6.07, 6.32, 1.0], [10.61, 10.13, 5.79], [8.22, 3.2, 1.0], [2.81, 1.0, 3.94], [6.57, 6.93, 6.03], [6.52, 9.78, 10.74], [4.25, 6.87, 3.61], [4.71, 9.58, 5.45], [9.89, 2.68, 7.33], [1.83, 8.18, 9.37], [7.92, 8.58, 3.54], [2.97, 5.3, 0.89], [2.04, 0.52, 7.58], [3.55, 9.35, 1.31], [5.77, 0.51, 2.63], [7.44, 9.75, 7.21], [0.37, 2.68, 1.93], [3.65, 1.75, 0.68], [1.59, 4.56, 4.29], [5.68, 3.65, 3.34], [9.72, 6.34, 6.03], [4.9, 7.39, 8.94], [9.29, 7.92, 0.52], [4.46, 4.61, 6.5], [0.53, 7.29, 3.08], [10.57, 5.24, 10.4]], "O": [[0.15, 8.07, 5.1], [0.31, 6.67, 7.56], [9.97, 8.89, 2.45], [1.63, 5.98, 10.23], [5.91, 5.71, 7.78], [2.2, 5.98, 2.86], [8.71, 4.66, 7.05], [7.09, 4.64, 2.03], [10.37, 6.23, 1.46], [3.51, 0.67, 6.11], [8.66, 9.82, 10.72], [1.22, 0.76, 9.49], [7.83, 7.19, 1.87], [3.03, 6.99, 8.02], [10.27, 3.3, 0.13], [5.46, 3.12, 5.37], [9.06, 6.47, 9.73], [0.33, 1.16, 6.65], [7.08, 1.94, 3.27], [6.21, 2.69, 7.78], [1.56, 2.67, 3.65], [9.0, 1.61, 8.93], [8.66, 2.27, 5.77], [6.32, 0.08, 5.86], [8.23, 6.61, 4.55], [2.42, 5.3, 5.98], [8.25, 7.6, 7.12], [8.69, 10.04, 4.93], [7.37, 3.89, 10.0], [5.31, 5.63, 4.91], [10.67, 5.52, 4.29], [4.91, 10.82, 0.75], [1.56, 9.39, 7.46], [9.5, 3.47, 2.67], [5.01, 2.31, 10.18], [6.61, 10.8, 8.9], [3.47, 3.8, 8.12], [4.56, 5.08, 2.27], [5.57, 8.56, 7.2], [6.48, 7.77, 10.28], [10.85, 8.71, 9.99], [4.67, 7.71, 1.79], [6.04, 8.25, 4.43], [10.41, 0.78, 1.46], [1.02, 10.72, 4.16], [3.6, 8.79, 10.13], [2.11, 3.27, 0.59], [7.41, 1.39, 0.48], [4.2, 10.36, 3.54], [4.61, 5.66, 10.41], [9.52, 9.8, 7.68], [2.28, 0.41, 1.68], [7.19, 9.98, 2.12], [1.67, 8.6, 1.83], [3.26, 8.13, 4.93], [4.29, 2.14, 2.68], [0.34, 3.85, 8.55]], "Sn": [[0.62, 10.24, 2.28], [6.97, 1.86, 9.43]], "Zn": [[9.75, 7.89, 8.42], [0.91, 2.58, 9.93], [5.25, 1.52, 6.57], [5.01, 4.05, 9.38], [7.28, 3.46, 6.28], [8.62, 0.16, 1.44], [7.88, 0.92, 4.73], [7.75, 5.33, 8.68]]}}, "density": {"method": "The volume that VASP's r²SCAN+rVV10 gave after the learned potential's quench.", "known_error": "It was 4% from the measured density (root mean square) in 45 oxide glasses and dense films.", "g_per_cm3": 6.58}, "thermal_conductivity": {"method": "Calculated by the harmonic theory of Allen and Feldman, in r²SCAN+rVV10 without spin, by our plane-wave PAW DFT code. That relaxed the cell's atoms again at its volume, to 0.003 eV/Å, and found its force constants by perturbation theory, at 500 eV and Γ. They were interpolated to 4×4×4 wavevectors, with the long-ranged forces of the Born charges. A mode's diffusivity sums its couplings to the others by the heat flux, and we gave that sum's delta function a Gaussian's standard deviation of 0.99 meV, which is four spacings of the lower half of the modes. The modes have Bose–Einstein statistics, and the structure is frozen at every temperature. Anharmonicity, the long free paths of sound waves, any electrons' heat and a film's interfaces are left out.", "known_error": "It usually reads low, and it failed its check on films. For about 55 bulk oxide glasses at room temperature, it gave a median 0.8 of the measured value, and 0.65 to 1.1 for eight in ten. About a quarter of those were measured as diffusivities, which we multiplied by our own heat capacities. For 19 oxide and nitride films the median was 0.8 too, but that range was 0.5 to 1.6, and it predicted the changes between one laboratory's films no better than assuming none. In–Zn and In–Ga–Zn oxides read 0.45 to 0.75, and no oxide of Hf or Zr could be checked. Other temperatures are nearly unchecked, and the cold values can be much lower still, as Si₃N₄'s was at 100 K.", "at_300_k_w_per_m_k": 0.74, "along_x_y_and_z_at_300_k_w_per_m_k": [0.775, 0.705, 0.74], "by_temperature_w_per_m_k": {"100 K": 0.422, "150 K": 0.55, "200 K": 0.638, "250 K": 0.699, "300 K": 0.74, "400 K": 0.79, "500 K": 0.816, "600 K": 0.832}}, "dielectric_response": {"method": "Perturbation theory in r²SCAN+rVV10 by our DFT code, on a shifted 2×2×2 mesh, with the ions' part from the harmonic modes at Γ. One soft mode can dominate that part in a cell.", "known_error": "These weren't themselves checked against measurements. In 356 oxide cells both constants were a median 2% above those of a method in VASP, whose static constant erred by about 25% against measured oxides. That one was 1.6 to 1.8 times too high for five of nine films with much La or Zr, and only 0.4 to 0.6 of the four highest measured constants, those of Nb₂O₅, SrTa₂O₆, LaLuO₃ and a bismuth borate.", "electronic_dielectric_constant": 4.53, "static_dielectric_constant": 13.8, "mean_born_charges_e": {"In": 3.22, "O": -2.13, "Sn": 3.9, "Zn": 2.12}}, "notes_on_the_results": {"remarks": ["3 of the 6 melts showed Bragg peaks at first, and ended amorphous only when cooled again, faster."]}, "run_times": ["r²SCAN+rVV10 relaxation, perturbation theory with a field and Allen–Feldman sums in our DFT code (97 atoms): 533 s on 16 vCPUs (AMD EPYC)."]}